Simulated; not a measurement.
{"formula": "Ta2AuAl", "space_group": "I4/mmm", "property": "relaxed structure and formation energy", "method": {"name": "r²SCAN", "program": "our DFT code", "known_error": "On alloys and other crystals with few anions or none in our tests, it missed measured formation enthalpies by 0.05 eV per atom and volumes by 1.5% on average. Its competing phases and elements may have used any of our builds. Put on one zero, their energies agreed within 0.13 meV per atom in nine of ten, but about one magnetic run in fifty ended in another state."}, "notes": ["A learned potential took the relaxation's first steps, and DFT finished it. No distortion of lower symmetry was looked for, except any that an order of spins or orbitals brings, so the crystal may be unstable against one.", "The values with spin–orbit coupling rest on a further run, with no atom moved. All the others leave it out. In our tests on six compounds, our DFT code and VASP differed by 0.01 eV per atom on average in the coupling's effect on the formation energy.", "The hull is built from a list of measured and predicted phases of these elements, in the same method. Most of those were relaxed by a learned potential and then loosely by DFT, which in a few left the potential's cell as it was.", "In our tests the cohesive energies of 22 transition metals missed by 0.4 eV per atom on average, and a compound carries its elements' errors in proportion.", "The states at the Fermi level are averaged over about 0.1 eV.", "The formation energy is relative to bcc Ta, fcc Au and fcc Al.", "Our list of phases has no other structure of this formula, so none was compared."], "values": {"formation_energy_eV_per_atom": -0.258, "energy_above_hull_meV_per_atom": 37, "cohesive_energy_eV_per_atom": 5.99, "band_gap_eV": 0.0, "states_at_fermi_level_per_eV_per_atom": 0.46, "unenhanced_sommerfeld_coefficient_mJ_per_K2_per_mol_of_atoms": 1.08, "density_g_per_cm3": 14.51, "volume_Å3_per_atom": 16.76, "magnetic_order": "none", "formation_energy_with_spin_orbit_eV_per_atom": -0.285, "band_gap_with_spin_orbit_eV": 0.0, "states_at_fermi_level_with_spin_orbit_per_eV_per_atom": 0.45, "dimensions_of_bonding": 3, "is_polar": false, "nearest_neighbours_Å": {"Au–Al": 2.77, "Ta–Ta": 2.77}, "neighbours": {"Ta": "4 Ta at 2.77 Å, 4 Au at 2.94 Å and 4 Al at 2.94 Å [cuboctahedron]", "Au": "4 Al at 2.77 Å and 8 Ta at 2.94 Å [cuboctahedron]", "Al": "4 Au at 2.77 Å and 8 Ta at 2.94 Å [cuboctahedron]"}, "shortest_distances_of_other_pairs_Å": {"Au–Au": 3.91, "Al–Al": 3.91}, "lowest_mixture_of_other_formulas": [{"formula": "Ta3Au2", "space_group": "I4/mmm", "share_of_atoms": 0.455, "formation_energy_eV_per_atom": -0.172, "structure_is_by_analogy": true}, {"formula": "Ta2AuAl3", "space_group": "P6_3/mmc", "share_of_atoms": 0.409, "formation_energy_eV_per_atom": -0.431, "structure_is_from": "Alexandria"}, {"formula": "Ta2Al", "space_group": "P4_2/mnm", "share_of_atoms": 0.136, "formation_energy_eV_per_atom": -0.302, "structure_is_from": "the Materials Project"}], "energy_above_that_mixture_meV_per_atom": 37}, "structure": {"cell": {"a": 3.911, "c": 8.764}, "sites": [["Ta", "4d", 0, 0.5, 0.25], ["Au", "2a", 0, 0, 0], ["Al", "2b", 0, 0, 0.5]], "relaxed_in": "r²SCAN", "before_relaxation": {"source": "a calculated one from the Alexandria database", "space_group": "Immm", "cell": {"a": 3.758, "b": 4.104, "c": 8.859}, "sites": [["Ta", "4i", 0, 0, 0.2503], ["Au", "2b", 0, 0.5, 0.5], ["Al", "2d", 0.5, 0, 0.5]]}}, "notes_on_the_results": {"notes": ["The crystal's relaxation began in space group Immm with 4 atoms in the primitive cell, and ended within 0.03 Å of the higher symmetry of space group I4/mmm.", "No lower state came from starting with parallel spins."]}, "run_times": {"relaxation_and_ground_state": ["The learned potential PET-MAD, first guess at the structure, which DFT may not use (4 atoms): 23 s on 4 vCPUs (AMD EPYC).", "Our DFT code, r²SCAN single point, 4 runs (4 atoms): from 5 s (512 k-points, light settings) to 8 s (512 k-points, spin-polarised, light settings) on 4 vCPUs (AMD EPYC), summing to 24 s.", "Our DFT code, r²SCAN relaxation (4 atoms, 600 k-points, 10 steps): 19 s on 4 vCPUs (AMD EPYC).", "Our DFT code, r²SCAN relaxation (4 atoms, 3,200 k-points, 4 steps): 9 s on 16 vCPUs (AMD EPYC).", "Our DFT code, r²SCAN single point with band energies (4 atoms, 600 k-points, bands at 278 k-points): 10 s on 4 vCPUs (AMD EPYC).", "Our DFT code, r²SCAN single point with density of states (4 atoms, 2,025 k-points): 10 s on 4 vCPUs (AMD EPYC).", "Our DFT code, r²SCAN+SOC single point with density of states (4 atoms, 2,025 k-points): 11 s on 16 vCPUs (AMD EPYC).", "Together these used 11 vCPU-minutes."]}}